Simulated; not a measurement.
{"formula": "HgFe2Cl8", "space_group": "C2/m", "property": "altermagnetism and spin splitting", "method": {"name": "r²SCAN+U+rVV10 (U = 2.5 eV on Fe)", "program": "dft", "known_error": "Its classing of a given order agreed with a second analysis for all 137 antiferromagnets in our tests, so it is as sure as the calculated order and structure."}, "notes": ["The values leave out spin–orbit coupling.", "The remaining notes are on the crystal's structure and ground state.", "In our tests on five chlorides and bromides, the gap in r²SCAN with a U was up to 1.5 eV too narrow.", "r²SCAN+U+rVV10 can choose the wrong magnetic order, or give one to a crystal that really has none."], "caution": "The crystal's structure or ground state is in some doubt; see the notes after the results.", "values": {"is_altermagnet": false, "largest_spin_moment_within_a_sphere_μB": 3.86}, "structure": {"cell": {"a": 12.952, "b": 7.408, "c": 6.155, "beta": 95.43}, "sites": [["Hg", "2a", 0, 0, 0], ["Fe", "4i", 0.181, 0, 0.6303], ["Cl", "4i", 0.1769, 0, 0.2674], ["Cl", "4i", 0.3417, 0, 0.7554], ["Cl", "8j", 0.0918, 0.2348, 0.7483]], "relaxed_in": "r²SCAN+U+rVV10 (U = 2.5 eV on Fe)", "starting_structure": "a calculated one from the Alexandria database"}, "ground_state": {"method": "r²SCAN+U+rVV10", "program": "dft", "energy_above_hull_meV_per_atom": 71, "magnetic_order": "antiferromagnetic"}, "notes_on_the_results": {"notes": ["In the calculated order, spins are parallel out to 4.48 Å, and opposed in all of the Fe–Fe pairs at 4.81 Å and in all at 6.01 Å. The real crystal's pattern can be another.", "It isn't an altermagnet, since a translation takes one spin's atoms to the other's, which makes the two spins' bands the same at every k-point. None of the orders that were searched is one.", "The remaining notes are on the crystal's structure and ground state.", "The crystal's relaxation moved far from the starting structure."]}}